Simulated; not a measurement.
{"formula": "LaZnSbO", "space_group": "R-3m", "property": "refractive index and optical absorption", "method": {"name": "r²SCAN by independent particles, moved to HSE06's gap, without excitons, local fields, phonons or spin–orbit coupling", "program": "dft", "known_error": "In our tests on 54 crystals with direct gaps over 1.2 eV, it missed the refractive index measured below the gap by 3% on average, while Abbe numbers were about a quarter too high, and absorption near the edge was often only half the measured."}, "notes": ["If p, d or f levels of Sb form a band edge, spin–orbit coupling mixes them, which can brighten a weak or forbidden transition, though not one that parity forbids, and can shrink the spread between polarisations. r²SCAN misplaces the f levels of La, so the transitions from or to them are unreliable.", "The remaining notes are on the crystal's structure and ground state.", "With spin–orbit coupling a gap in r²SCAN is usually too narrow, so it needn't be nearer the real one than the gap without."], "caution": "Some of these results are doubtful; see the notes after them.", "structure": {"cell": {"a": 4.271, "c": 33.594}, "sites": [["La", "6c", 0, 0, 0.1233], ["Zn", "6c", 0, 0, 0.3051], ["Sb", "6c", 0, 0, 0.388], ["O", "6c", 0, 0, 0.1921]], "relaxed_in": "r²SCAN", "starting_structure": "a guess, made by putting other elements into a structure that a learned potential had relaxed, and scaling its cell"}, "values": {"refractive_index_at_long_wavelengths": 3.14, "electronic_permittivity": 9.83, "refractive_index_at_589_nm": 3.8, "refractive_index_at_589_nm_by_polarisation": {"across c": 3.74, "along c": 3.93}, "birefringence_at_long_wavelengths": 0.104, "birefringence_at_589_nm": 0.198, "abbe_number": null, "onset_of_direct_absorption_at_1_per_μm_eV": 1.47, "onset_above_band_gap_eV": 0.59, "onset_of_direct_absorption_at_10_per_μm_eV": 2.26, "direct_absorption_at_589_nm_per_μm": 2.9, "efficiency_of_an_ideal_solar_cell_0.5_μm_thick_by_direct_absorption_percent": 17.2}, "ground_state": {"method": "r²SCAN", "program": "dft", "energy_above_hull_meV_per_atom": 79, "magnetic_order": "none"}, "notes_on_the_results": {"notes": ["Every transition is moved up by 0.38 eV, which makes the least direct gap 0.96 eV, as in HSE06. The band gap in HSE06 is 0.87 eV, and without phonons nothing is absorbed between the two.", "The transition across r²SCAN's least direct gap, at Γ, is weak: its Kane energy 2|p|²/m is 0.02 eV, as a mean over polarisations (0.03 across c and 0.00 along c). That is summed over the 2 transitions within about 0.03 eV of the lowest. The first transition at that point whose mean Kane energy is 1 eV or more lies 1.26 eV higher.", "Direct absorption that is under 1 per μm, but can still matter in a thick piece, begins at the least direct gap of 0.96 eV.", "Some polarisation reaches 1 per μm at 1.41 eV, and at 1.78 eV all of them do, a spread of 0.37 eV. By axis, it is first reached at 1.41 eV across c and 1.78 eV along c.", "Up to 8 eV, the mean ε₂, smoothed by 0.1 eV, has a peak of 17 at 3.9 eV.", "Light of 589 nm lies above the direct gap, so the index there is the real part of a complex one, which we haven't tested and which can change fast with the wavelength. The mean index rises by 0.3997 from 656 to 486 nm, for an Abbe number of 7.0, which doesn't count, since the crystal absorbs at or near those wavelengths.", "Sunlight (AM1.5G) offers 52.1 mA/cm² above the band gap of 0.87 eV, of which a film 500 nm thick on a mirror, with no reflection at its front, absorbs 32.6 by direct transitions. With only the radiative loss of a perfect absorber with that gap, a film's efficiency would be 17.2%.", "Spin–orbit coupling, which is left out, narrows the least direct gap by 0.23 eV, and may move the onsets by as much. The absorption at 589 nm could then be much stronger.", "The onsets share the error of HSE06's gap. In our tests on 27 semiconductors to which it gave under 1 eV, HSE06 missed the measured gap by 0.2 eV on average.", "The remaining notes are on the crystal's structure and ground state.", "The crystal lies 79 meV per atom above another structure of this formula, one from the Materials Project in space group P4/nmm.", "In r²SCAN, a gap as narrow as this crystal's is often half the real one, or less."]}, "run_times": {"this_property": ["HSE06 single point with band energies (8 atoms, 100 k-points, bands at 3 k-points): 22 s on 16 vCPUs (AMD EPYC).", "r²SCAN single point with independent-particle optics (8 atoms, 242 k-points, 121-point k-mesh for the optics, 102 bands, k·p interpolation between the k-points): 41 s on 4 vCPUs (AMD EPYC).", "r²SCAN single point with independent-particle optics (8 atoms, 242 k-points, 1 k-point for the optics, 37 empty bands): 18 s on 4 vCPUs (AMD EPYC).", "Together these used 9.8 vCPU-minutes."]}}